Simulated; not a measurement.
{"formula": "BaLa5Sn3", "space_group": "P6_3/mcm", "property": "Mössbauer parameters", "of": {"nucleus": "119Sn"}, "method": {"name": "r²SCAN", "program": "dft", "known_error": "In our tests its isomer shifts missed 27 measured ones by 0.12 mm/s on average, and its splittings were typically a quarter off, and too large for tin(II)."}, "notes": ["The parameters are for atoms at rest. Velocities are for the γ ray of 23.87 keV. The splitting has the sign of eQVzz, for the excited level's tabulated quadrupole moment Q of −132 mb (Stone, IAEA, INDC(NDS)-0833, 2021).", "The hyperfine field rests on the calculated magnetic order, leaves out its orbital and dipolar parts, and isn't given as a value. At Sb in Pd₂MnSb it was 15% too large (Phys. Rev. C 13, OSTI 7362589).", "The isomer shift is against CaSnO₃ or SnO₂, from the density at the nucleus by a straight line that is fitted to the measured shifts of 27 sites. How well it ranks similar crystals hasn't been tested.", "Spin–orbit coupling is left out, which can move the gradients at and beside Sn. In our tests it moved some heavy elements' by next to nothing, and Bi's in Bi₂Se₃ by over half.", "The gradients are those of the magnetic state, whose order, uneven filling of the orbitals or slight distortion can give a site a gradient or an asymmetry that the structure's symmetry forbids.", "Where the asymmetry is near 1, the signs and Vzz's axis say little.", "The remaining notes are on the crystal's structure and ground state.", "r²SCAN can give a metal moments that are too large, or that the real one lacks, and can choose the wrong order."], "structure": {"cell": {"a": 9.949, "c": 7.034}, "sites": [["Ba", "2b", 0, 0, 0], ["La", "4d", "1/3", "2/3", 0], ["La", "6g", 0.3378, 0, 0.25], ["Sn", "6g", 0.6631, 0, 0.25]], "relaxed_in": "r²SCAN", "starting_structure": "a calculated one from the Alexandria database"}, "values": {"sites": {"Sn": {"isomer_shift_mm_per_s": 1.85, "quadrupole_splitting_mm_per_s": 0.33, "Vzz_1e21_V_per_m2": -3.57, "asymmetry": 0.91, "Vzz_axis": "at right angles to c (towards a neighbouring La)", "contact_hyperfine_field_T": null}}}, "ground_state": {"method": "r²SCAN", "program": "dft", "energy_above_hull_meV_per_atom": 40, "magnetic_order": "ferromagnetic"}, "notes_on_the_results": {"notes": ["At Sn the calculation gives a contact hyperfine field of −2.0 T, counted as positive along the crystal's net spin moment.", "By Löwdin's projections, Sn's valence shell holds 1.37 s and 3.08 p electrons, of which the p orbital along the axis of Vzz holds 1.03 electrons, and the two across it 1.02 each on average. These counts move charge from anions to cations, so they compare only between sites with like neighbours, and to about 0.03 electron. In our tests an imbalance of under 0.2 electron followed the gradient poorly. In a few test crystals an s electron was worth about +3.6 mm/s of shift, and a p electron −0.4."]}, "run_times": {"this_property": ["r²SCAN single point with electric field gradients, 2 runs (18 atoms, spin-polarised): 1.8 min (175 k-points) and 3.7 min (441 k-points) on 16 vCPUs (Intel Xeon).", "r²SCAN single point (18 atoms, 175 k-points, spin-polarised): 84 s on 16 vCPUs (Intel Xeon).", "Together these used 1.8 vCPU-hours."]}}